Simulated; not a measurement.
{"formula": "C8H6BrN3S", "space_group": "P2_1/c", "property": "electric field gradients and quadrupole couplings", "method": {"name": "r²SCAN+rVV10", "program": "dft", "known_error": "In our tests on 74 crystals, 83 quadrupole couplings of various elements lay typically 10% from the measured ones, and within 25% four times in five, though small ones can be far off."}, "notes": ["The gradients are for atoms at rest. Vzz is the tensor's principal value of largest size. A coupling is the size of eQVzz/h, for the isotope's tabulated quadrupole moment Q (Stone, IAEA, INDC(NDS)-0833, 2021). A site's number counts its element's sites in the structure's order.", "Our tests had no ²H, and no ¹⁴N in a molecule. Where water or a CH₃, NH₃ or NH₄ group turns, a measured coupling is an average, and can be far smaller.", "The remaining notes are on the crystal's structure and ground state.", "In a crystal of molecules, the gap in r²SCAN+rVV10 was typically 35 to 45% narrower than by G₀W₀ in our tests."], "caution": "Some of these results are doubtful; see the notes after them.", "values": {"sites": {"C1": {"Vzz_1e21_V_per_m2": -1.87, "asymmetry": 0.61}, "C2": {"Vzz_1e21_V_per_m2": -1.78, "asymmetry": 0.89}, "C3": {"Vzz_1e21_V_per_m2": 2.9, "asymmetry": 0.33}, "C4": {"Vzz_1e21_V_per_m2": 1.63, "asymmetry": 0.76}, "C5": {"Vzz_1e21_V_per_m2": 3.0, "asymmetry": 0.03}, "C6": {"Vzz_1e21_V_per_m2": -3.31, "asymmetry": 0.88}, "C7": {"Vzz_1e21_V_per_m2": 2.95, "asymmetry": 0.18}, "C8": {"Vzz_1e21_V_per_m2": 2.56, "asymmetry": 0.28}, "H1": {"Vzz_1e21_V_per_m2": 2.76, "asymmetry": 0.21, "isotope": "2H", "quadrupole_coupling_size_MHz": 0.191, "highest_NQR_line_MHz": 0.153}, "H2": {"Vzz_1e21_V_per_m2": 3.2, "asymmetry": 0.18, "isotope": "2H", "quadrupole_coupling_size_MHz": 0.221, "highest_NQR_line_MHz": 0.176}, "H3": {"Vzz_1e21_V_per_m2": 2.87, "asymmetry": 0.06, "isotope": "2H", "quadrupole_coupling_size_MHz": 0.198, "highest_NQR_line_MHz": 0.152}, "H4": {"Vzz_1e21_V_per_m2": 2.86, "asymmetry": 0.06, "isotope": "2H", "quadrupole_coupling_size_MHz": 0.198, "highest_NQR_line_MHz": 0.152}, "H5": {"Vzz_1e21_V_per_m2": 2.9, "asymmetry": 0.06, "isotope": "2H", "quadrupole_coupling_size_MHz": 0.2, "highest_NQR_line_MHz": 0.153}, "H6": {"Vzz_1e21_V_per_m2": 2.91, "asymmetry": 0.07, "isotope": "2H", "quadrupole_coupling_size_MHz": 0.201, "highest_NQR_line_MHz": 0.154}, "N1": {"Vzz_1e21_V_per_m2": -7.51, "asymmetry": 0.48, "isotope": "14N", "quadrupole_coupling_size_MHz": 3.71, "highest_NQR_line_MHz": 3.23}, "N2": {"Vzz_1e21_V_per_m2": 7.76, "asymmetry": 0.6, "isotope": "14N", "quadrupole_coupling_size_MHz": 3.84, "highest_NQR_line_MHz": 3.46}, "N3": {"Vzz_1e21_V_per_m2": -8.78, "asymmetry": 0.39, "isotope": "14N", "quadrupole_coupling_size_MHz": 4.34, "highest_NQR_line_MHz": 3.68}, "S": {"Vzz_1e21_V_per_m2": 16.6, "asymmetry": 0.89, "isotope": "33S", "quadrupole_coupling_size_MHz": 27.9, "highest_NQR_line_MHz": 15.7}, "Br": {"Vzz_1e21_V_per_m2": 73.6, "asymmetry": 0.11, "Vzz_axis": "towards a neighbouring C", "isotope": "79Br", "quadrupole_coupling_size_MHz": 550, "highest_NQR_line_MHz": 275}}}, "structure": {"cell": {"a": 14.614, "b": 7.972, "c": 7.543, "beta": 94.94}, "sites": [["C", "4e", 0.0632, 0.1712, 0.4469], ["C", "4e", 0.183, 0.5375, 0.9499], ["C", "4e", 0.2318, 0.668, 0.4589], ["C", "4e", 0.2547, 0.663, 0.9901], ["C", "4e", 0.2941, 0.5404, 0.5016], ["C", "4e", 0.3442, 0.6286, 0.062], ["C", "4e", 0.3816, 0.5786, 0.5779], ["C", "4e", 0.407, 0.7449, 0.6069], ["H", "4e", 0.0121, 0.137, 0.087], ["H", "4e", 0.0473, 0.682, 0.6242], ["H", "4e", 0.1628, 0.6391, 0.403], ["H", "4e", 0.2739, 0.0889, 0.9777], ["H", "4e", 0.4309, 0.0197, 0.1148], ["H", "4e", 0.4755, 0.7236, 0.1624], ["N", "4e", 0.0059, 0.2031, 0.9696], ["N", "4e", 0.055, 0.0674, 0.3092], ["N", "4e", 0.122, 0.55, 0.8144], ["S", "4e", 0.1601, 0.1294, 0.5914], ["Br", "4e", 0.3869, 0.0959, 0.5934]], "relaxed_in": "r²SCAN+rVV10", "starting_structure": "a measured one from the Crystallography Open Database"}, "ground_state": {"method": "r²SCAN+rVV10", "program": "dft", "energy_above_hull_meV_per_atom": 304, "magnetic_order": "none"}, "notes_on_the_results": {"notes": ["Among the atoms of Br, Vzz lies along 2 different directions.", "By Löwdin's projections, Br's p orbital along the axis of Vzz holds 1.21 electrons, and the two across it 1.94 each on average. These counts move charge from anions to cations, so they compare only between sites with like neighbours, and to about 0.03 electron. In our tests such counts followed large changes of a gradient, but not always those of about 10%.", "Where the asymmetry is near 1, Vzz's sign and axis say little.", "The remaining notes are on the crystal's structure and ground state.", "Its volume ends 7% smaller than in the measured structure from which it began. The calculation leaves out thermal and zero-point expansion."]}, "run_times": {"this_property": ["r²SCAN+rVV10 single point with electric field gradients (76 atoms, 48 k-points): 39 s on 16 vCPUs (Intel Xeon).", "r²SCAN+rVV10 single point (76 atoms, 48 k-points): 73 s on 16 vCPUs (Intel Xeon).", "Together these used 30 vCPU-minutes."]}}